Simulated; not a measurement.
{"formula": "AgMn3Cl8", "space_group": "C2/m", "property": "relaxed structure and formation energy", "method": {"name": "r²SCAN+U+rVV10 (U = 1.7 eV on Mn)", "program": "dft", "known_error": "On oxides and halides with a U in our tests, it missed measured formation enthalpies by 0.03 eV per atom and volumes by 2% on average. Its competing phases and elements may have used any of our builds. Put on one zero, their energies agreed within 0.13 meV per atom in nine of ten, but about one magnetic run in fifty ended in another state."}, "notes": ["A learned potential took the relaxation's first steps, and DFT finished it. No distortion of lower symmetry was looked for, except any that an order of spins or orbitals brings, so the crystal may be unstable against one.", "The hull is built from a list of measured and predicted phases of these elements, in the same method. Most of those were relaxed by a learned potential and then loosely by DFT, which in a few left the potential's cell as it was.", "The energies of the metals with a U, and of O₂, F₂ and Cl₂, each have a shift that is fitted to measured formation enthalpies.", "The states at the Fermi level are averaged over about 0.1 eV.", "A label such as Mn1 counts that element's sites, in the structure's order.", "The formation energy is relative to fcc Ag, Mn's fitted energy and Cl₂'s fitted energy.", "Our list of phases has no other structure of this formula, so none was compared.", "r²SCAN+U+rVV10 can choose the wrong magnetic order, or give one to a crystal that really has none."], "caution": "Some of these results are doubtful; see the notes after them.", "values": {"formation_energy_eV_per_atom": -1.334, "energy_above_hull_meV_per_atom": 17, "band_gap_eV": 0.0, "states_at_fermi_level_per_eV_per_atom": 0.25, "unenhanced_sommerfeld_coefficient_mJ_per_K2_per_mol_of_atoms": 0.58, "density_g_per_cm3": 3.37, "volume_Å3_per_atom": 22.87, "magnetic_order": "antiferromagnetic", "kind_of_order_is_decided_in_this_method": false, "net_moment_μB_per_formula_unit": 0.0, "dimensions_of_bonding": 2, "is_polar": false, "nearest_neighbours_Å": {"Ag–Cl": 2.45, "Mn–Cl": 2.49}, "neighbours": {"Ag": "6 Cl (2 at 2.45 and 4 at 2.68 Å) [AgCl₆ octahedron, angles 84 to 96°]", "Mn1": "6 Cl (4 at 2.53 and 2 at 2.56 Å) [MnCl₆ octahedron, angles 86 to 94°]", "Mn2": "6 Cl (2 at 2.49, 2 at 2.55 and 2 at 2.59 Å) [MnCl₆ octahedron, angles 86 to 94°]", "Cl1": "1 Ag at 2.45 Å and 2 Mn at 2.59 Å", "Cl2": "3 Mn (2 at 2.55 and 1 at 2.56 Å)", "Cl3": "2 Mn at 2.49 and 2.53 Å and 1 Ag at 2.68 Å"}, "shortest_distances_of_other_pairs_Å": {"Ag–Mn": 3.68, "Mn–Mn": 3.68}, "lowest_mixture_of_other_formulas": [{"formula": "MnCl2", "space_group": "R-3m", "share_of_atoms": 0.667, "formation_energy_eV_per_atom": -1.635, "structure_is_from": "the Materials Project"}, {"formula": "Ag3Cl5", "space_group": "C2/m", "share_of_atoms": 0.222, "formation_energy_eV_per_atom": -0.551, "structure_is_by_analogy": true}, {"formula": "MnCl3", "space_group": "P-1", "share_of_atoms": 0.111, "formation_energy_eV_per_atom": -1.253, "structure_is_by_analogy": true}], "energy_above_that_mixture_meV_per_atom": 17}, "structure": {"cell": {"a": 12.63, "b": 7.534, "c": 7.249, "beta": 127.3}, "sites": [["Ag", "2a", 0, 0, 0], ["Mn", "2b", 0, 0.5, 0], ["Mn", "4e", 0.25, 0.25, 0], ["Cl", "4i", 0.2438, 0, 0.2395], ["Cl", "4i", 0.2463, 0, 0.7581], ["Cl", "8j", 0.0023, 0.264, 0.7543]], "relaxed_in": "r²SCAN+U+rVV10 (U = 1.7 eV on Mn)", "before_relaxation": {"source": "a calculated one from the Alexandria database", "space_group": "C2/m", "cell": {"a": 13.094, "b": 7.499, "c": 7.511, "beta": 122.9}, "sites": [["Ag", "2a", 0, 0, 0], ["Mn", "2b", 0, 0.5, 0], ["Mn", "4e", 0.25, 0.25, 0], ["Cl", "4i", 0.247, 0, 0.214], ["Cl", "4i", 0.2527, 0, 0.7719], ["Cl", "8j", 0.0129, 0.2847, 0.7872]]}}, "notes_on_the_results": {"notes": ["Through its 6 Cl, Ag shares edges with 6 Mn. Through its 6 Cl, each Mn shares edges with 2 Ag and 4 Mn.", "The strongest bonds, judged by their lengths, form layers, and the shortest contact between those is Cl–Cl at 3.60 Å.", "The magnetic order is undecided, since the lowest states are too close to rank with confidence.", "Occupations of the d shells' natural orbitals, out of 1 for each spin, with U = 1.7 eV on Mn: Mn1, majority 1.00 × 2, 0.99 × 3 and minority 0.10 × 2, 0.02 × 3; Mn2, majority 1.00 × 4, 0.99 and minority 0.10, 0.09, 0.03, 0.02 × 2.", "The electrons with a U may settle in several states, and this is the lowest that a search found in this cell.", "Its Fermi level lies about 0.4 eV below a gap of about 3.7 eV, with 2 holes between them for every 24 atoms.", "The crystal comes out as a metal with its U, which suits insulators: a U favours moments, and an order of charges or orbitals that would open a gap can be missed."]}, "run_times": {"relaxation_and_ground_state": ["The learned potential PET-OMat, first guess at the structure, which DFT may not use (12 atoms): 12 s on 4 vCPUs (Intel Xeon).", "r²SCAN+U+rVV10 single point, 2 runs (12 atoms, 3×3×3 k-mesh, spin-polarised): 27 to 31 s each on 4 vCPUs (Intel Xeon).", "r²SCAN+U+rVV10 single point, 28 runs (spin-polarised, light settings): from 4 s (12 atoms, 4×4×4 k-mesh) to 32 s (24 atoms, 36 k-points) on 16 vCPUs, summing to 6.2 min.", "r²SCAN+U+rVV10 search for the lowest filling of the orbitals, 2 runs (spin-polarised, light settings): 62 s (24 atoms, 4 k-points) and 99 s (12 atoms, 2×2×2 k-mesh) on 4 vCPUs (Intel Xeon).", "r²SCAN+U+rVV10 relaxation, 9 runs (spin-polarised): from 29 s (12 atoms, 144 k-points, 6 steps) to 2.4 min (24 atoms, 75 k-points, 5 steps) on 16 vCPUs, summing to 8.6 min.", "r²SCAN+U+rVV10 single point with band energies (24 atoms, 192 k-points, bands at 149 k-points, spin-polarised): 2.0 min on 16 vCPUs (Intel Xeon).", "Together these used 4.7 vCPU-hours."]}}